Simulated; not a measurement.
{"formula": "ZrAuZn11", "space_group": "C2/m", "property": "Mössbauer parameters", "of": {"nucleus": "197Au"}, "method": {"name": "r²SCAN", "program": "dft", "known_error": "Those of linear gold(I) were 11 to 38% too small, and those of square-planar gold(III) up to 1.9 mm/s off, most of all where the measured one is near zero."}, "notes": ["Spin–orbit coupling is left out, which can move the gradients at and beside Au. In our tests it moved some heavy elements' by next to nothing, and Bi's in Bi₂Se₃ by over half.", "Where the asymmetry is near 1, the signs and Vzz's axis say little.", "The line was fitted to shifts from −1.47 to +2.45 mm/s, so one outside that range may be further off."], "structure": {"cell": {"a": 5.17, "b": 12.232, "c": 6.672, "beta": 112.65}, "sites": [["Zr", "2a", 0, 0, 0], ["Au", "2c", 0, 0, 0.5], ["Zn", "2d", 0, 0.5, 0.5], ["Zn", "4e", 0.25, 0.25, 0], ["Zn", "8j", 0.0946, 0.3931, 0.2082], ["Zn", "8j", 0.1806, 0.1777, 0.3489]], "relaxed_in": "r²SCAN", "starting_structure": "a calculated one from the Alexandria database"}, "values": {"sites": {"Au": {"isomer_shift_mm_per_s": null, "quadrupole_splitting_mm_per_s": 0.99, "Vzz_1e21_V_per_m2": 8.43, "asymmetry": 0.81, "Vzz_axis": "along b"}}}, "ground_state": {"method": "r²SCAN", "program": "dft", "energy_above_hull_meV_per_atom": 19, "magnetic_order": "none"}, "notes_on_the_results": {"notes": ["The parameters are for atoms at rest. Velocities are for the γ ray of 77.3 keV. The splitting has the sign of eQVzz, for the ground level's tabulated quadrupole moment Q of +547 mb (Stone, IAEA, INDC(NDS)-0833, 2021).", "At Au the isomer shift comes out as +2.61 mm/s.", "By Löwdin's projections in the DFT code, Au's d orbitals hold 9.74 electrons, and dxy + dx²−y² − (dxz + dyz)/2 − dz² is −0.03, with z along the axis of Vzz. These counts move charge from anions to cations, so they compare only between sites with like neighbours, and to about 0.03 electron. A positive imbalance makes Vzz more positive, but uneven p orbitals, which aren't counted, often outweigh it.", "The isomer shift is against a source in Pt, from the density at the nucleus by a straight line that is fitted to the measured shifts of 12 sites. It misses those by nearly a fifth of their range, so the shift isn't given as a value."]}, "run_times": {"this_property": ["r²SCAN single point with electric field gradients (13 atoms, 960 k-points): 75 s on 4 vCPUs (Intel Xeon).", "r²SCAN single point with electric field gradients on a coarser k-mesh as a check (13 atoms, 450 k-points): 35 s on 4 vCPUs (Intel Xeon).", "r²SCAN single point (13 atoms, 450 k-points): 25 s on 16 vCPUs (AMD EPYC).", "Together these used 14 vCPU-minutes."]}}